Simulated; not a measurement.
{"formula": "MgNb2O4", "space_group": "Pbcm", "property": "surface energy and band edges", "of": {"face": "(1 1 0)", "termination": "Nb2O, with 3 O at 0.17 Å beneath it as cut"}, "method": {"name": "r²SCAN on a slab, with HSE06 for the band edges that are marked so", "program": "dft", "known_error": "In our tests on ten faces, ionisation energies were on average 0.4 eV off in HSE06 and 0.8 in r²SCAN, and up to 1.1 and 1.7 too low (MgO), and seven faces' affinities 0.3 and 0.4 eV off on average, and up to 0.9 and 1.2; the surface energy is untested."}, "notes": ["The band edges given are the crystal's own.", "The surface stress is rough: in our test on one face of a metal, it went from 0.8 to 1.9 N/m with the mesh and the thickness.", "The slab is bare and stoichiometric. A learned potential (PET-OMat) chose its cut and starting positions, from which r²SCAN relaxed it, with its middle held. A reconstruction may have been missed.", "The remaining notes are on the crystal's structure and ground state.", "The crystal lies 37 meV per atom above another structure of this formula, one from our own calculations in space group Pnnm.", "The gap in r²SCAN is typically 20 to 30% too narrow, by our tests."], "caution": "Some of these results are doubtful; see the notes after them.", "structure": {"cell": {"a": 4.997, "b": 11.007, "c": 5.773}, "sites": [["Mg", "4d", 0.1876, 0.0034, 0.25], ["Nb", "4c", 0.344, 0.25, 0], ["Nb", "4d", 0.1603, 0.7443, 0.25], ["O", "4d", 0.477, 0.866, 0.25], ["O", "4d", 0.4948, 0.1298, 0.25], ["O", "8e", 0.0082, 0.1267, 0.5032]], "relaxed_in": "r²SCAN", "starting_structure": "a guess, made by putting other elements into another crystal's structure, and relaxing or resizing it with learned potentials", "slab": {"atoms": 140, "thickness_A": 22.8, "surface_cell": {"a": 5.77, "b": 12.09, "gamma": 90.0}}}, "values": {"surface_energy_J_per_m2": 1.91, "ionisation_energy_eV": 3.99, "electron_affinity_eV": 2.5, "ionisation_energy_hse06_eV": 4.09, "electron_affinity_hse06_eV": 2.08, "work_function_eV": 3.69, "gap_at_face_eV": 0.0, "tensile_surface_stress_averaged_over_directions_N_per_m": 3.1, "outer_atoms_move_out_from_slab_middle_A": {"O": -0.18, "Nb": 0.05}}, "ground_state": {"method": "r²SCAN", "program": "dft", "energy_above_hull_meV_per_atom": 37, "magnetic_order": "none"}, "notes_on_the_results": {"notes": ["The face has states of its own at the Fermi level. Moments or a larger reconstruction could open a gap and lower the energy.", "HSE06 was run on a mesh that is coarse for a slab with no gap, so its band edges are less sure.", "The cut breaks 11.5 Nb–Nb (2.87 Å), 11.5 Nb–O (2.07 to 2.14 Å) and 8.6 Mg–O (2.09 to 2.24 Å) bonds per nm², for the two new faces together.", "Another cut of this face gives 1.81 J/m²."]}, "run_times": {"this_property": ["The learned potential PET-OMat, first guess at the structure, which DFT may not use (28 atoms): 8 s on 4 vCPUs (Intel Xeon).", "The learned potential PET-OMat, screening and relaxations of candidate slabs, 4 runs: from 2.0 min (at most 128 atoms, 1 face) to 11 min (at most 128 atoms, 12 faces) on 16 vCPUs (AMD EPYC), summing to 22 min.", "r²SCAN relaxation in a fixed cell, 18 runs (cell with vacuum): from 9 s (28 atoms, 12 k-points, 6 steps) to 3.0 min (84 atoms, 24 k-points, 6 steps) on 16 vCPUs, summing to 21 min.", "r²SCAN single point, 28 runs: from 7 s (28 atoms, 120 k-points) to 3.7 min (140 atoms, 50 k-points, cell with vacuum) on 16 vCPUs, summing to 31 min.", "r²SCAN single point, 2 runs (28 atoms): 13 s (12 k-points, cell with vacuum) and 14 s (50 k-points) on 4 vCPUs (AMD EPYC).", "r²SCAN single point with band energies, 6 runs (cell with vacuum): from 38 s (56 atoms, 30 k-points, bands at 28 k-points) to 8.4 min (140 atoms, 50 k-points, bands at 18 k-points) on 16 vCPUs, summing to 20 min.", "r²SCAN single point with band energies, 2 runs (28 atoms, bands at 1 k-point): 12 s (30 k-points) and 17 s (64 k-points) on 4 vCPUs (AMD EPYC).", "HSE06 single point with band energies (28 atoms, 64 k-points, bands at 2 k-points): 67 s on 16 vCPUs (AMD EPYC).", "HSE06 single point, 7 runs (cell with vacuum): from 30 s (28 atoms, 12 k-points) to 6.8 min (84 atoms, 8 k-points) on 16 vCPUs (AMD EPYC), summing to 26 min.", "Together these used 33 vCPU-hours.", "These runs were for 7 cuts of its faces together."]}}